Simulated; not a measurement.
{"formula": "NiB", "space_group": "Cmcm", "property": "relaxed structure and ground state", "method": {"name": "revPBE+D3", "program": "dft", "in_general": "The crystal is relaxed with density functional theory in a plane-wave PAW code, using revPBE+D3, with spin. That is revPBE, a GGA functional, with the D3(BJ) correction for dispersion forces. DFT starts from a learned potential's guess (PET-MAD or PET-OMat) where that lies near the starting structure, and from the starting structure too where the guess goes far. A few collinear magnetic orders are tried wherever a moment survives, and the relaxation keeps the starting symmetry unless such an order lowers it. All this is at 0 K, for perfectly ordered crystals, without zero-point energy, spin–orbit coupling or a Hubbard U."}, "values": {"volume_Å3_per_atom": 7.75, "density_g_per_cm3": 7.45, "formation_energy_eV_per_atom": -0.308, "band_gap_eV": 0.0, "magnetic_order": "none"}, "structure": {"cell": {"a": 2.89, "b": 7.293, "c": 2.942}, "sites": [["Ni", "4c", 0, 0.1475, 0.25], ["B", "4c", 0, 0.4322, 0.25]], "relaxed_in": "revPBE+D3", "starting_structure": "a measured one from the Crystallography Open Database", "before_relaxation": {"space_group": "Cmcm", "cell": {"a": 2.925, "b": 7.396, "c": 2.966}, "sites": [["Ni", "4c", 0, 0.146, 0.25], ["B", "4c", 0, 0.44, 0.25]]}}, "measured": ["Measured at an unlisted temperature: a = 2.925 Å, b = 7.396 Å and c = 2.966 Å (Wyckoff, Crystal Structures, volume 1, 1963; COD 9008947). The relaxed volume is 3.4% smaller. In the measured cell, the relaxed fractional coordinates put every atom within 0.06 Å of its measured place."], "notes_on_the_results": {"notes": ["Relaxed NiB: space group Cmcm, 4 atoms in the primitive cell, 7.75 Å³ per atom, 7.45 g/cm³", "Neighbours: Ni has 7 B (1 at 2.08, 2 at 2.13 and 4 at 2.14 Å) and 6 Ni (4 at 2.55 and 2 at 2.61 Å). B has 2 B at 1.77 Å (112° apart) and 7 Ni (1 at 2.08, 2 at 2.13 and 4 at 2.14 Å).", "Formation energy: −0.308 eV per atom, from ferromagnetic fcc Ni (space group Fm-3m) and α-rhombohedral B (space group R-3m).", "Magnetism: no moments. No lower state came from starting with parallel spins.", "Band gap (revPBE+D3): none, so it is a metal. The density of states at the Fermi level, averaged over about 0.1 eV, is 0.27 per eV per atom."]}, "run_times": {"this_calculation": ["revPBE+D3 single point, 4 runs (4 atoms): from 8 s (972 k-points, light settings) to 12 s (972 k-points, spin-polarised, light settings) on 4 vCPUs (AMD EPYC), summing to 39 s.", "revPBE+D3 relaxation (4 atoms, 1,200 k-points, 8 steps): 19 s on 4 vCPUs (AMD EPYC).", "revPBE+D3 relaxation (4 atoms, 6,804 k-points, 9 steps): 15 s on 16 vCPUs (AMD EPYC).", "revPBE+D3 single point with band energies (4 atoms, 1,440 k-points, bands at 1,042 k-points): 9 s on 4 vCPUs (AMD EPYC).", "s-dftd3, D3 dispersion energies at several volumes (4 atoms): 1 s on 4 vCPUs (AMD EPYC).", "Together these used 8.5 vCPU-minutes."]}}